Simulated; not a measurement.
{"formula": "TlPbO(AsO4)", "space_group": "C2/c", "property": "Bader charges", "method": {"name": "r²SCAN, with Bader's analysis of the density", "program": "our DFT code", "known_error": "In our tests on over 100 crystals, our DFT code's and VASP's mean charges of an element differed by 0.01 e in the median, and by about 0.3 e at most, in perchlorates, where our DFT code's match a calculation with all the electrons."}, "notes": ["Sites are numbered by element in the order of the structure's list, and are given only where an element's atoms differ by 0.05 e or more.", "A Bader charge is not an oxidation state: in a salt it's usually smaller, and in an alloy it also counts how the atoms share the space.", "Our own script averages the atoms' charges, and gives any maximum of the density on a bond between two like atoms of a non-metal or metalloid to those atoms.", "The values leave out spin–orbit coupling.", "The remaining notes are on the crystal's structure and ground state.", "The gap in r²SCAN is typically 20 to 30% too narrow, by our tests."], "structure": {"cell": {"a": 7.133, "b": 10.017, "c": 7.215, "beta": 112.19}, "sites": [["Tl", "4a", 0, 0, 0], ["Pb", "4e", 0, 0.327, 0.25], ["As", "4e", 0, 0.6789, 0.25], ["O", "4e", 0, 0.095, 0.25], ["O", "8f", 0.1153, 0.223, 0.6296], ["O", "8f", 0.1642, 0.4178, 0.9308]], "relaxed_in": "r²SCAN", "starting_structure": "a calculated one from the Alexandria database"}, "values": {"mean_charges_e": {"Tl": 1.7, "Pb": 1.51, "As": 2.78, "O": -1.2}, "charges_of_unlike_sites_e": {"O1": -1.05, "O2": -1.24, "O3": -1.23}, "mean_basin_volumes_Å3": {"Tl": 16.2, "Pb": 21.4, "As": 8.0, "O": 14.8}}, "ground_state": {"method": "r²SCAN", "program": "our DFT code", "energy_above_hull_meV_per_atom": 0, "magnetic_order": "none"}, "run_times": {"this_property": ["Our DFT code, r²SCAN single point with Bader charges (16 atoms, 180 k-points): 13 s on 16 vCPUs (Intel Xeon)."]}}